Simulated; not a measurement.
{"material": "amorphous SiO₂/largely crystalline HfO₂ with an oxide layer of Bi, at 3.6×10¹⁴ cations/cm²", "family": "thinner and thicker dipole layers between amorphous silica and largely crystalline hafnia", "design": {"dopant": "Bi", "codopant": null, "share": 50, "cations": 4}, "added_cations_1e14_per_cm2": {"Bi": 3.63}, "method": "Learned potentials made this structure. NEP89 quenched the two films, and PET-MAD relaxed them, and then, with every mass set to 25 u, melted the middle of the stack at 5000 K, held it at 3200 K for 4.5 ps, cooled it to 1400 K in 9 ps and then to 100 K, and relaxed it. r²SCAN at 500 eV (PAW, Γ point, dipole correction) then relaxed it for up to 12 steps, towards 0.12 eV/Å. Atoms tagged 0 stayed where the potentials put them, and those tagged 2 moved as one body. The undoped stacks' and crystalline oxides' values were calculated beforehand in the DFT code, with the same PAW files. A threshold shift is the vacuum step of a blank, which is the same stack with a layer of HfO₂, less this stack's. The blank's layer has as many cations as this one. What HSE06 adds to the blank is taken from a blank with eight. No cell was tested for whether bonds still join the silica to the hafnia.", "check_against_measurements": "At this dose the method failed its check. With La, Al and Y, mean shifts from the blank were 0.165 V off, where predicting no shift gives 0.166, though the three came out in the measured order. From the stack with no layer, which wasn't the check's zero, they were 0.05 V off. The measured values were interpolated or scaled from other doses, and the other elements and quantities are unchecked at this one. No measured shift was compared for Bi.", "limits": "There is no silicon channel, gate metal or fixed charge, and the layer was put at the interface by hand. The potentials have no explicit long-range electrostatics. PET-MAD's energies favour large dipoles more than r²SCAN's do, so it probably exaggerates differences between layers. The slab's free faces can set its gap. The melt's height is fixed by an assumed volume for each oxide, which the added thickness mostly repeats.", "note": "This is one small glass. Its step scatters from glass to glass by 0.6 to 1.2 V, depending on the layer, so only the mean of many is a prediction. A state's shares are as the DFT code divides it among the atoms, and another division would give other shares.", "zero_of_the_shifts": "The blank only adds HfO₂ to HfO₂, which should shift nothing, yet its vacuum step lies 0.21 ± 0.05 V from that of the stack with no layer, for an unknown cause. So the zero of these shifts is unsure by about that much, and those from the blank were mostly more negative than the measured ones.", "threshold_shift_of_all_cells_V": {"mean": -0.483, "standard_error": 0.069, "cells": 128, "mean_from_the_stack_with_no_layer": -0.269}, "r2SCAN": {"vacuum_step_hafnia_less_silica_eV": -1.674, "slab_gap_eV": 3.887, "highest_filled_state_shares": {"O": 0.79, "Si": 0.02, "Hf": 0.02, "Bi": 0.17}, "lowest_empty_state_shares": {"O": 0.48, "Si": 0.02, "Hf": 0.08, "Bi": 0.42}, "threshold_shift_V": 0.687, "largest_force_left_eV_per_angstrom": 0.065, "dopants": {"Bi": {"effective_coordination_number": 3.42, "oxygen_bond_angstrom": 2.172, "share_of_its_oxygens_on_Si": 0.46, "share_of_its_oxygens_on_Hf": 0.54}}, "Si_O_Si_bridges": 45, "oxygens_on_one_Si": 6, "O_O_bonds": 0}, "structure_from_the_learned_potentials": {"cell_angstrom": [10.5, 10.5, 28.0], "elements": "O O Si O O O O O O Si Si O Si Si Si O O O Si O O O Si O O O Si Si O O Si O O O Si O Si O O Si O O O O O Si O Si O Si Si O O Si Si Si O O O O O Si O O O O Si Si O O O O Hf Hf O Hf O O Hf O Hf O O Hf Hf O Hf O Hf O O O O O O Hf O O O O O Hf O Hf O O Hf Hf O O Hf O O O O O O O O O Hf O O O O Hf O O Hf Hf Hf O O Hf O Hf Hf O O O O O Hf O O O Bi O O O Bi O Bi Bi", "tags": "1000010001111101010001000001111010010001110111011001110010010001001010101112121211112221212222111111221111212121222121221211221211112222222211221111111111", "positions_angstrom": [[5.233, 4.455, 10.166], [2.27, 1.735, 8.365], [4.449, 5.534, 6.167], [8.019, 7.15, 5.175], [8.524, 3.012, 6.399], [9.786, 5.324, 10.287], [5.318, 6.712, 5.427], [0.569, 9.319, 8.615], [6.514, 10.289, 7.665], [2.847, 0.746, 9.539], [0.851, 7.723, 12.197], [5.849, 8.494, 9.688], [0.355, 2.525, 13.82], [1.799, 0.2, 12.274], [6.81, 8.898, 8.483], [8.73, 0.503, 11.701], [5.598, 1.404, 5.802], [8.33, 9.051, 9.1], [6.651, 0.181, 6.067], [6.735, 7.722, 7.373], [9.37, 0.597, 7.818], [3.287, 0.646, 12.732], [8.494, 4.187, 7.512], [1.124, 5.967, 8.29], [9.398, 8.479, 6.866], [2.342, 7.92, 7.144], [1.857, 1.486, 6.777], [9.475, 3.733, 10.13], [4.25, 1.054, 10.337], [1.532, 6.383, 12.876], [9.041, 2.07, 11.734], [7.057, 4.287, 8.212], [3.622, 4.729, 12.361], [2.818, 5.676, 6.073], [5.484, 4.293, 8.557], [1.321, 3.73, 13.218], [4.62, 2.615, 6.3], [8.17, 0.663, 5.63], [8.886, 5.684, 7.096], [5.83, 8.16, 11.274], [1.687, 9.097, 12.472], [5.194, 6.702, 11.545], [1.88, 10.378, 6.545], [0.857, 7.389, 10.588], [10.396, 2.616, 10.906], [0.76, 5.93, 9.882], [4.791, 5.529, 7.763], [2.014, 4.92, 12.306], [4.898, 9.359, 11.891], [1.972, 9.331, 7.779], [1.638, 6.504, 6.824], [8.107, 3.142, 10.86], [0.799, 1.054, 13.214], [5.13, 5.067, 11.705], [9.27, 1.555, 6.495], [6.573, 7.714, 5.753], [9.89, 7.997, 12.8], [0.367, 1.914, 6.218], [4.869, 4.063, 5.568], [5.719, 1.289, 12.667], [4.868, 2.918, 7.901], [9.285, 6.987, 6.213], [3.149, 9.836, 8.771], [6.074, 4.418, 12.831], [9.59, 3.572, 8.54], [6.321, 9.27, 5.28], [4.633, 0.465, 11.816], [9.541, 9.507, 8.122], [1.716, 0.552, 10.695], [3.066, 2.214, 5.98], [1.736, 4.903, 10.694], [0.346, 6.641, 5.822], [5.181, 4.762, 18.509], [8.444, 4.507, 18.617], [10.209, 0.603, 19.119], [3.208, 0.827, 21.288], [10.154, 8.584, 19.122], [8.458, 9.918, 20.809], [4.959, 9.644, 18.795], [6.707, 7.514, 22.822], [10.254, 1.898, 17.317], [6.623, 8.562, 18.611], [10.179, 5.846, 19.188], [6.671, 1.915, 17.473], [10.208, 6.074, 21.299], [3.204, 4.7, 22.773], [8.461, 3.41, 22.396], [3.472, 8.172, 15.631], [4.959, 8.661, 22.393], [1.227, 8.398, 17.15], [1.459, 7.19, 21.007], [4.956, 1.945, 21.002], [4.958, 7.193, 21.004], [3.206, 9.951, 22.756], [8.404, 3.158, 16.938], [8.44, 9.749, 18.641], [1.856, 3.028, 17.595], [1.353, 0.554, 17.149], [6.33, 5.017, 16.601], [3.224, 8.546, 18.719], [10.206, 7.513, 22.822], [3.208, 6.074, 21.299], [3.236, 0.57, 19.101], [1.362, 4.563, 18.694], [6.644, 0.584, 19.142], [3.561, 1.414, 15.318], [6.707, 6.077, 21.296], [3.198, 1.601, 17.205], [10.212, 2.26, 22.816], [6.42, 2.44, 15.36], [8.458, 8.664, 22.394], [6.805, 3.332, 18.906], [8.463, 4.669, 20.816], [1.462, 1.944, 20.997], [1.453, 9.916, 20.809], [10.134, 3.338, 18.76], [6.71, 9.956, 22.765], [8.622, 8.383, 17.106], [4.963, 9.917, 20.81], [10.213, 4.702, 22.773], [1.371, 9.755, 18.683], [3.208, 2.257, 22.822], [6.851, 5.882, 19.134], [1.339, 5.877, 17.153], [4.953, 4.666, 20.817], [4.957, 3.41, 22.397], [8.448, 0.714, 17.228], [6.708, 4.703, 22.767], [2.954, 7.194, 17.23], [6.882, 7.085, 17.118], [10.181, 7.214, 17.636], [3.209, 5.436, 19.059], [8.456, 7.193, 21.005], [10.21, 0.825, 21.289], [6.708, 2.263, 22.818], [1.458, 8.66, 22.394], [6.708, 0.828, 21.29], [3.21, 7.51, 22.825], [10.207, 9.954, 22.764], [8.459, 1.944, 21.002], [5.096, 0.182, 17.057], [4.866, 6.643, 17.579], [1.461, 3.409, 22.395], [1.458, 4.665, 20.814], [8.686, 5.862, 17.033], [0.186, 2.495, 15.406], [4.879, 9.518, 15.041], [4.693, 2.924, 17.675], [7.271, 8.265, 11.961], [6.372, 8.122, 15.528], [4.737, 2.713, 13.977], [9.297, 2.653, 13.258], [8.444, 9.446, 13.148], [7.666, 4.192, 15.172]]}, "structure_after_r2SCAN": {"cell_angstrom": [10.5, 10.5, 28.0], "elements": "O O Si O O O O O O Si Si O Si Si Si O O O Si O O O Si O O O Si Si O O Si O O O Si O Si O O Si O O O O O Si O Si O Si Si O O Si Si Si O O O O O Si O O O O Si Si O O O O Hf Hf O Hf O O Hf O Hf O O Hf Hf O Hf O Hf O O O O O O Hf O O O O O Hf O Hf O O Hf Hf O O Hf O O O O O O O O O Hf O O O O Hf O O Hf Hf Hf O O Hf O Hf Hf O O O O O Hf O O O Bi O O O Bi O Bi Bi", "tags": "1000010001111101010001000001111010010001110111011001110010010001001010101112121211112221212222111111221111212121222121221211221211112222222211221111111111", "positions_angstrom": [[5.315, 4.554, 10.151], [2.27, 1.735, 8.365], [4.449, 5.534, 6.167], [8.019, 7.15, 5.175], [8.524, 3.012, 6.399], [9.938, 5.268, 10.355], [5.318, 6.712, 5.427], [0.569, 9.319, 8.615], [6.514, 10.289, 7.665], [2.876, 0.754, 9.522], [0.961, 7.688, 12.211], [5.853, 8.566, 9.698], [0.601, 2.579, 13.663], [1.922, 0.172, 12.263], [6.81, 8.898, 8.483], [8.764, 0.525, 11.781], [5.598, 1.404, 5.802], [8.332, 9.044, 9.094], [6.651, 0.181, 6.067], [6.735, 7.722, 7.373], [9.37, 0.597, 7.818], [3.404, 0.626, 12.708], [8.494, 4.187, 7.512], [1.124, 5.967, 8.29], [9.398, 8.479, 6.866], [2.342, 7.92, 7.144], [1.857, 1.486, 6.777], [9.55, 3.706, 10.131], [4.282, 1.13, 10.273], [1.727, 6.372, 12.836], [9.137, 2.064, 11.737], [7.057, 4.287, 8.212], [3.848, 4.809, 12.322], [2.818, 5.676, 6.073], [5.484, 4.293, 8.557], [1.581, 3.695, 12.973], [4.62, 2.615, 6.3], [8.17, 0.663, 5.63], [8.886, 5.684, 7.096], [5.978, 8.295, 11.286], [1.761, 9.08, 12.472], [5.24, 6.879, 11.538], [1.88, 10.378, 6.545], [0.908, 7.394, 10.599], [10.47, 2.548, 10.834], [0.857, 5.938, 9.886], [4.791, 5.529, 7.763], [2.243, 4.957, 12.195], [5.221, 9.602, 11.921], [1.972, 9.331, 7.779], [1.638, 6.504, 6.824], [8.197, 3.164, 10.91], [0.928, 1.044, 13.193], [5.303, 5.254, 11.638], [9.27, 1.555, 6.495], [6.573, 7.714, 5.753], [10.026, 7.848, 12.914], [0.367, 1.914, 6.218], [4.869, 4.063, 5.568], [5.753, 1.648, 12.519], [4.868, 2.918, 7.901], [9.285, 6.987, 6.213], [3.149, 9.836, 8.771], [6.354, 4.701, 12.722], [9.59, 3.572, 8.54], [6.321, 9.27, 5.28], [4.733, 0.661, 11.767], [9.541, 9.507, 8.122], [1.783, 0.535, 10.697], [3.066, 2.214, 5.98], [1.965, 4.979, 10.595], [0.346, 6.641, 5.822], [5.714, 5.181, 18.217], [8.964, 4.923, 18.353], [10.731, 0.992, 18.876], [3.754, 1.24, 21.012], [10.679, 8.976, 18.83], [9.004, 10.332, 20.533], [5.508, 10.016, 18.539], [7.253, 7.927, 22.546], [10.751, 2.276, 17.139], [7.169, 8.954, 18.312], [10.713, 6.27, 18.902], [7.186, 2.313, 17.227], [10.754, 6.488, 21.023], [3.75, 5.114, 22.497], [9.007, 3.823, 22.119], [4.01, 8.603, 15.399], [5.505, 9.075, 22.117], [1.772, 8.791, 16.885], [2.005, 7.604, 20.731], [5.503, 2.359, 20.726], [5.504, 7.606, 20.728], [3.752, 10.364, 22.48], [8.9, 3.564, 16.695], [8.962, 10.134, 18.374], [2.386, 3.437, 17.338], [1.873, 0.953, 16.946], [6.825, 5.424, 16.311], [3.759, 8.947, 18.455], [10.752, 7.926, 22.546], [3.754, 6.487, 21.023], [3.792, 0.969, 18.843], [1.888, 4.981, 18.415], [7.184, 0.976, 18.888], [4.03, 1.609, 15.135], [7.253, 6.49, 21.02], [3.708, 1.988, 17.014], [10.758, 2.674, 22.54], [6.918, 2.782, 15.128], [9.004, 9.078, 22.118], [7.309, 3.748, 18.644], [9.009, 5.082, 20.54], [2.008, 2.358, 20.721], [2.0, 10.33, 20.533], [10.66, 3.765, 18.519], [7.256, 10.37, 22.489], [9.159, 8.8, 16.802], [5.51, 10.331, 20.534], [10.759, 5.116, 22.497], [1.902, 10.123, 18.424], [3.754, 2.67, 22.546], [7.391, 6.292, 18.849], [1.868, 6.268, 16.864], [5.5, 5.08, 20.54], [5.504, 3.823, 22.121], [8.965, 1.11, 16.994], [7.255, 5.117, 22.491], [3.489, 7.588, 16.97], [7.414, 7.493, 16.794], [10.71, 7.615, 17.328], [3.743, 5.866, 18.762], [9.003, 7.607, 20.729], [10.756, 1.239, 21.013], [7.254, 2.676, 22.542], [2.004, 9.074, 22.118], [7.254, 1.241, 21.014], [3.757, 7.924, 22.549], [10.754, 10.368, 22.488], [9.006, 2.358, 20.726], [5.666, 0.582, 16.832], [5.417, 7.093, 17.309], [2.007, 3.823, 22.119], [2.004, 5.079, 20.538], [9.204, 6.258, 16.748], [0.608, 2.763, 15.233], [5.347, 10.004, 14.804], [5.202, 3.348, 17.374], [7.446, 8.26, 11.921], [6.933, 8.508, 15.173], [5.104, 3.117, 13.924], [9.513, 2.729, 13.217], [8.607, 9.366, 13.209], [8.15, 4.534, 14.894]]}, "run_times": ["melt and quench of 2 cells with the learned potential PET-MAD, 64 runs (154 atoms): 1,754 to 5,091 s each on 4 vCPUs (AMD EPYC, Intel Xeon).", "r²SCAN relaxation, 128 runs (154 atoms): 95 to 1,143 s each on 16 vCPUs (AMD EPYC, Intel Xeon).", "HSE06 single point, 4 runs (154 atoms): 344 to 1,081 s each on 16 vCPUs (AMD EPYC, Intel Xeon)."]}